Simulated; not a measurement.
{"formula": "FeNbO4", "space_group": "Pnc2", "property": "electric field gradients and quadrupole couplings", "method": {"name": "r²SCAN+U (U = 2.5 eV on Fe)", "program": "dft", "known_error": "In our tests on 74 crystals, none a known magnet or with a U, 83 quadrupole couplings lay typically 10% from the measured ones, but small ones can be far off, and in four salts with nearly degenerate d orbitals Fe's Mössbauer splittings were mostly 1.6 to 3 times too large."}, "notes": ["The gradients are for atoms at rest. Vzz is the tensor's principal value of largest size. A coupling is the size of eQVzz/h, for the isotope's tabulated quadrupole moment Q (Stone, IAEA, INDC(NDS)-0833, 2021). A site's number counts its element's sites in the structure's order.", "The gradients are those of the magnetic state, whose order, uneven filling of the orbitals or slight distortion can give a site a gradient or an asymmetry that the structure's symmetry forbids. Where it makes a site's atoms differ, the largest is given. An NQR line leaves out the hyperfine field of that order, which would split it.", "The remaining notes are on the crystal's structure and ground state.", "In our tests on oxides, the gap in r²SCAN with a U missed measured ones by 0.5 eV on average, and was about as often too wide as too narrow.", "r²SCAN+U can choose the wrong magnetic order, or give one to a crystal that really has none."], "caution": "Some of these results are doubtful; see the notes after them.", "values": {"sites": {"Fe": {"Vzz_1e21_V_per_m2": 1.84, "asymmetry": 0.74}, "Nb": {"Vzz_1e21_V_per_m2": 10.5, "asymmetry": 0.52, "Vzz_axis": "along c", "isotope": "93Nb", "quadrupole_coupling_size_MHz": 80.9, "highest_NQR_line_MHz": 13.2}, "O1": {"Vzz_1e21_V_per_m2": -4.51, "asymmetry": 0.89, "isotope": "17O", "quadrupole_coupling_size_MHz": 2.79, "highest_NQR_line_MHz": 0.752}, "O2": {"Vzz_1e21_V_per_m2": -2.79, "asymmetry": 0.17, "isotope": "17O", "quadrupole_coupling_size_MHz": 1.73, "highest_NQR_line_MHz": 0.515}}}, "structure": {"cell": {"a": 4.978, "b": 4.686, "c": 5.634}, "sites": [["Fe", "2a", 0, 0, 0], ["Nb", "2b", 0.5, 0, 0.3589], ["O", "4c", 0.1803, 0.2245, 0.2795], ["O", "4c", 0.332, 0.7293, 0.5554]], "relaxed_in": "r²SCAN+U (U = 2.5 eV on Fe)", "starting_structure": "a calculated one from the Alexandria database"}, "ground_state": {"method": "r²SCAN+U", "program": "dft", "energy_above_hull_meV_per_atom": 12, "magnetic_order": "antiferromagnetic"}, "notes_on_the_results": {"notes": ["By Löwdin's projections, Nb's d orbitals hold 3.01 electrons, and dxy + dx²−y² − (dxz + dyz)/2 − dz² is +0.09, with z along the axis of Vzz. These counts move charge from anions to cations, so they compare only between sites with like neighbours, and to about 0.03 electron. A positive imbalance makes Vzz more positive, but uneven p orbitals, which aren't counted, often outweigh it.", "Where the asymmetry is near 1, Vzz's sign and axis say little.", "The remaining notes are on the crystal's structure and ground state.", "The crystal lies 12 meV per atom above another structure of this formula, a measured one (COD 2002235) in space group P2/c."]}, "run_times": {"this_property": ["r²SCAN+U single point with electric field gradients (12 atoms, 300 k-points, spin-polarised): 32 s on 16 vCPUs (AMD EPYC).", "r²SCAN+U single point (12 atoms, 300 k-points, spin-polarised): 33 s on 16 vCPUs (AMD EPYC).", "Together these used 17 vCPU-minutes."]}}